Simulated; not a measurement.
{"formula": "Pd9Zn2Sb", "space_group": "P4/mmm", "property": "optical response and colour of a metal", "method": {"name": "r²SCAN", "program": "dft", "known_error": "In our tests on 21 metals, its reflectance near 633 nm missed the measured one by 4 percentage points in the median, but by 19 to 28 in copper, TiN and AuAl₂, and in an earlier test by 38 in VN."}, "notes": ["The spectrum is that of independent particles, without local fields or spin–orbit coupling. The free electrons' damping isn't calculated, but taken as 0.1 eV. The transitions between bands are smeared by 0.1 eV, and their lifetimes, which would smooth peaks and dips, are left out.", "A reflectance is a flat surface's at normal incidence, and the colour is that of its mirror reflection in daylight. They and ε are means over polarisations. The film is free-standing and has that mean ε, and the sunlight is AM1.5G. The sphere is far smaller than the wavelength, and a value for a range is a mean over photon energy.", "The lowest plasmon is taken as the first energy at which ε₁ rises through zero with an ε₂ under 2, or under 5 if that zero is sharp."], "structure": {"cell": {"a": 3.944, "c": 11.65}, "sites": [["Pd", "1a", 0, 0, 0], ["Pd", "2e", 0, 0.5, 0.5], ["Pd", "2g", 0, 0, 0.337], ["Pd", "4i", 0, 0.5, 0.1742], ["Zn", "2h", 0.5, 0.5, 0.3404], ["Sb", "1c", 0.5, 0.5, 0]], "relaxed_in": "r²SCAN", "starting_structure": "a calculated one from the Alexandria database"}, "values": {"unscreened_plasma_energy_of_free_electrons_eV": 3.97, "least_unscreened_plasma_energy_over_polarisations_eV": 3.85, "polarisation_of_plasmon_and_onset": "none, as they are those of the mean ε", "lowest_plasmon_eV": null, "interband_onset_eV": null, "reflectance_percent": {"450 nm": 62, "550 nm": 62, "633 nm": 65, "650 nm": 66}, "permittivity_at_633_nm": {"ε1": -9.8, "ε2": 25}, "interband_ε2": {"0.5 eV": 68, "0.75 eV": 56, "1 eV": 42, "1.25 eV": 35, "1.5 eV": 37, "2 eV": 23, "3 eV": 12, "5 eV": 5.7}, "plasmonic_quality_−ε1/ε2_at_633_nm": 0.39, "colour_CIELAB": {"L*": 83, "a*": 1, "b*": 1, "C*": 1}, "sunlight_absorbed_by_an_opaque_piece_percent": 35, "daylight_through_a_10_nm_film_percent": 19, "width_of_hyperbolic_range_eV": 0.0, "absorption_of_a_small_sphere_in_water_um2_per_um3": {"400 to 700 nm": 14, "700 to 1350 nm": 3.9}, "mean_interband_ε2_from_800_to_2500_nm": 45}, "ground_state": {"method": "r²SCAN", "program": "dft", "energy_above_hull_meV_per_atom": 55, "magnetic_order": "none"}, "notes_on_the_results": {"notes": ["The free electrons' plasma energy is 3.97 eV (4.0 across c and 3.8 along c). The mean ε₁ first rises through zero at 7.36 eV, but with an ε₂ of 3.3 that is too damped to count as a plasmon. With such a loss a zero counts only if its width is under a fifth of its energy, and this one's width is more than that energy. The mean ε has no plasmon up to 24 eV.", "The mean ε₂ of the transitions between bands is already over 1 at 0.3 eV, the lowest energy that is looked at, so no onset is given.", "The absorption of a small sphere of it in water has no strong, clear peak between 0.5 and 5 eV, but rises to 88 μm² per μm³ by 5 eV. The sphere's plasmon needs ε₁ near −3.5 and a small ε₂.", "From 6.80 eV to 7.45 eV, ε₁ is negative for one polarisation and positive for another. But to count as hyperbolic it has to be larger in size than ε₂ in both, and no such range is 0.05 eV wide. Within that stretch it comes nearest at 7.08 eV, where ε is 0.13 + 3.6i across c and −0.37 + 3.5i along c."]}, "run_times": {"this_property": ["r²SCAN single point with independent-particle optics (12 atoms, 324 k-points, 162-point k-mesh for the optics, 203 bands, k·p interpolation between the k-points): 3.9 min on 4 vCPUs (Intel Xeon)."]}}